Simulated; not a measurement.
{"formula": "KNa2P3O9", "space_group": "P-1", "property": "infrared spectrum", "method": {"name": "r²SCAN, from the harmonic vibrations at Γ and the Born charges", "program": "dft", "known_error": "In our tests of r²SCAN on 200 measured infrared and Raman lines of 41 crystals, half of the frequencies were within 1.6% and nine in ten within 7%, soft ones worst, but no intensity was compared with a measurement."}, "notes": ["By symmetry, the optical modes are 45Ag, seen in Raman spectra alone; and 42Au, seen in infrared spectra alone.", "Only a few kinds of bond are examined in naming a mode's motion, so it may also stretch others.", "The lines are at their harmonic, transverse frequencies. Stability away from Γ wasn't calculated. Intensities are areas, averaged over directions and for a mole of the formula as it's written. A relative one has the largest as 100, and is null where symmetry forbids the line. Only the main shares of the kinetic energy are given.", "The remaining notes are on the crystal's structure and ground state.", "The gap in r²SCAN is typically 20 to 30% too narrow, by our tests."], "caution": "Some of these results are doubtful; see the notes after them.", "structure": {"cell": {"a": 6.728, "b": 6.878, "c": 9.449, "alpha": 86.91, "beta": 70.04, "gamma": 75.55}, "sites": [["K", "2i", 0.1588, 0.4648, 0.1628], ["Na", "2i", 0.2274, 0.9273, 0.8294], ["Na", "2i", 0.2851, 0.2166, 0.4869], ["P", "2i", 0.237, 0.7448, 0.4763], ["P", "2i", 0.2931, 0.9547, 0.1942], ["P", "2i", 0.3746, 0.3877, 0.7811], ["O", "2i", 0.0623, 0.6496, 0.5671], ["O", "2i", 0.1492, 0.8723, 0.3503], ["O", "2i", 0.1576, 0.0042, 0.0963], ["O", "2i", 0.248, 0.2659, 0.7386], ["O", "2i", 0.2583, 0.5785, 0.8697], ["O", "2i", 0.3326, 0.867, 0.548], ["O", "2i", 0.3943, 0.1067, 0.2294], ["O", "2i", 0.4317, 0.5682, 0.3662], ["O", "2i", 0.479, 0.7483, 0.1264]], "relaxed_in": "r²SCAN", "starting_structure": "a measured one from the Crystallography Open Database"}, "values": {"infrared_active_lines": 42, "strongest_line_cm-1": 1297, "its_intensity_km_per_mol": 1134, "total_intensity_km_per_mol": 6915, "highest_polar_longitudinal_frequency_cm-1": 1352, "lines": [{"frequency_cm-1": 55, "symmetry": "Ag", "relative_intensity": null, "raman_active": true, "kinetic_energy": "O 39%, K 31%, P 21%"}, {"frequency_cm-1": 67, "symmetry": "Au", "relative_intensity": 2, "raman_active": false, "kinetic_energy": "K 37%, O 35%, Na 19%"}, {"frequency_cm-1": 72, "symmetry": "Ag", "relative_intensity": null, "raman_active": true, "kinetic_energy": "O 41%, K 28%, P 21%"}, {"frequency_cm-1": 75, "symmetry": "Au", "relative_intensity": 2, "raman_active": false, "kinetic_energy": "K 40%, O 38%"}, {"frequency_cm-1": 76, "symmetry": "Ag", "relative_intensity": null, "raman_active": true, "kinetic_energy": "O 49%, P 24%"}, {"frequency_cm-1": 83, "symmetry": "Ag", "relative_intensity": null, "raman_active": true, "kinetic_energy": "O 46%, K 26%, P 21%"}, {"frequency_cm-1": 92, "symmetry": "Ag", "relative_intensity": null, "raman_active": true, "kinetic_energy": "K 47%, O 37%"}, {"frequency_cm-1": 102, "symmetry": "Au", "relative_intensity": 3, "raman_active": false, "kinetic_energy": "O 56%, Na 17%, P 16%", "motion": "turns P₃O₉ groups"}, {"frequency_cm-1": 103, "symmetry": "Ag", "relative_intensity": null, "raman_active": true, "kinetic_energy": "O 49%, P 30%, K 17%", "motion": "shifts P₃O₉ groups"}, {"frequency_cm-1": 106, "symmetry": "Au", "relative_intensity": 1, "raman_active": false, "kinetic_energy": "O 46%, P 19%, K 17%", "motion": "turns P₃O₉ groups"}, {"frequency_cm-1": 117, "symmetry": "Au", "relative_intensity": 0, "raman_active": false, "kinetic_energy": "K 37%, O 33%, Na 22%"}, {"frequency_cm-1": 122, "symmetry": "Ag", "relative_intensity": null, "raman_active": true, "kinetic_energy": "Na 62%, O 28%"}, {"frequency_cm-1": 138, "symmetry": "Ag", "relative_intensity": null, "raman_active": true, "kinetic_energy": "O 43%, Na 32%, P 17%"}, {"frequency_cm-1": 138, "symmetry": "Au", "relative_intensity": 7, "raman_active": false, "kinetic_energy": "Na 40%, K 30%, O 21%"}, {"frequency_cm-1": 140, "symmetry": "Au", "relative_intensity": 5, "raman_active": false, "kinetic_energy": "Na 74%, O 15%"}, {"frequency_cm-1": 142, "symmetry": "Ag", "relative_intensity": null, "raman_active": true, "kinetic_energy": "Na 64%, O 18%"}, {"frequency_cm-1": 146, "symmetry": "Ag", "relative_intensity": null, "raman_active": true, "kinetic_energy": "O 34%, K 31%, Na 17%"}, {"frequency_cm-1": 148, "symmetry": "Au", "relative_intensity": 4, "raman_active": false, "kinetic_energy": "O 50%, K 34%"}, {"frequency_cm-1": 160, "symmetry": "Ag", "relative_intensity": null, "raman_active": true, "kinetic_energy": "O 33%, K 33%, Na 32%"}, {"frequency_cm-1": 162, "symmetry": "Au", "relative_intensity": 2, "raman_active": false, "kinetic_energy": "O 53%, Na 26%, K 16%"}, {"frequency_cm-1": 165, "symmetry": "Ag", "relative_intensity": null, "raman_active": true, "kinetic_energy": "O 42%, Na 27%, K 22%"}, {"frequency_cm-1": 171, "symmetry": "Ag", "relative_intensity": null, "raman_active": true, "kinetic_energy": "O 46%, Na 27%, K 18%"}, {"frequency_cm-1": 173, "symmetry": "Au", "relative_intensity": 9, "raman_active": false, "kinetic_energy": "Na 52%, O 34%"}, {"frequency_cm-1": 178, "symmetry": "Au", "relative_intensity": 3, "raman_active": false, "kinetic_energy": "O 49%, Na 28%, K 18%"}, {"frequency_cm-1": 183, "symmetry": "Ag", "relative_intensity": null, "raman_active": true, "kinetic_energy": "Na 78%"}, {"frequency_cm-1": 186, "symmetry": "Au", "relative_intensity": 2, "raman_active": false, "kinetic_energy": "Na 55%, O 38%"}, {"frequency_cm-1": 191, "symmetry": "Ag", "relative_intensity": null, "raman_active": true, "kinetic_energy": "O 53%, Na 42%"}, {"frequency_cm-1": 197, "symmetry": "Au", "relative_intensity": 3, "raman_active": false, "kinetic_energy": "O 54%, Na 39%"}, {"frequency_cm-1": 198, "symmetry": "Ag", "relative_intensity": null, "raman_active": true, "kinetic_energy": "O 74%, Na 22%", "motion": "bends P₃O₉ groups"}, {"frequency_cm-1": 218, "symmetry": "Ag", "relative_intensity": null, "raman_active": true, "kinetic_energy": "Na 66%, O 30%"}, {"frequency_cm-1": 219, "symmetry": "Au", "relative_intensity": 2, "raman_active": false, "kinetic_energy": "Na 59%, O 35%"}, {"frequency_cm-1": 225, "symmetry": "Ag", "relative_intensity": null, "raman_active": true, "kinetic_energy": "Na 68%, O 29%"}, {"frequency_cm-1": 228, "symmetry": "Au", "relative_intensity": 11, "raman_active": false, "kinetic_energy": "Na 77%, O 19%"}, {"frequency_cm-1": 282, "symmetry": "Au", "relative_intensity": 0, "raman_active": false, "kinetic_energy": "O 94%", "motion": "bends P₃O₉ groups"}, {"frequency_cm-1": 290, "symmetry": "Ag", "relative_intensity": null, "raman_active": true, "kinetic_energy": "O 84%", "motion": "bends P₃O₉ groups"}, {"frequency_cm-1": 297, "symmetry": "Ag", "relative_intensity": null, "raman_active": true, "kinetic_energy": "O 86%", "motion": "bends P₃O₉ groups"}, {"frequency_cm-1": 300, "symmetry": "Au", "relative_intensity": 0, "raman_active": false, "kinetic_energy": "O 84%, P 15%", "motion": "bends P₃O₉ groups"}, {"frequency_cm-1": 302, "symmetry": "Ag", "relative_intensity": null, "raman_active": true, "kinetic_energy": "O 92%", "motion": "bends P₃O₉ groups"}, {"frequency_cm-1": 308, "symmetry": "Au", "relative_intensity": 0, "raman_active": false, "kinetic_energy": "O 80%, P 19%", "motion": "bends P₃O₉ groups"}, {"frequency_cm-1": 320, "symmetry": "Ag", "relative_intensity": null, "raman_active": true, "kinetic_energy": "O 92%", "motion": "bends P₃O₉ groups"}, {"frequency_cm-1": 321, "symmetry": "Au", "relative_intensity": 3, "raman_active": false, "kinetic_energy": "O 97%", "motion": "bends P₃O₉ groups"}, {"frequency_cm-1": 328, "symmetry": "Ag", "relative_intensity": null, "raman_active": true, "kinetic_energy": "O 95%", "motion": "bends P₃O₉ groups"}, {"frequency_cm-1": 332, "symmetry": "Au", "relative_intensity": 3, "raman_active": false, "kinetic_energy": "O 96%", "motion": "bends P₃O₉ groups"}, {"frequency_cm-1": 361, "symmetry": "Au", "relative_intensity": 1, "raman_active": false, "kinetic_energy": "O 85%", "motion": "bends P₃O₉ groups"}, {"frequency_cm-1": 363, "symmetry": "Ag", "relative_intensity": null, "raman_active": true, "kinetic_energy": "O 81%, P 17%", "motion": "bends P₃O₉ groups"}, {"frequency_cm-1": 368, "symmetry": "Ag", "relative_intensity": null, "raman_active": true, "kinetic_energy": "O 77%, P 21%", "motion": "bends P₃O₉ groups"}, {"frequency_cm-1": 370, "symmetry": "Au", "relative_intensity": 2, "raman_active": false, "kinetic_energy": "O 75%, P 24%", "motion": "bends P₃O₉ groups"}, {"frequency_cm-1": 379, "symmetry": "Au", "relative_intensity": 2, "raman_active": false, "kinetic_energy": "O 73%, P 25%", "motion": "bends P₃O₉ groups"}, {"frequency_cm-1": 380, "symmetry": "Ag", "relative_intensity": null, "raman_active": true, "kinetic_energy": "O 75%, P 22%", "motion": "bends P₃O₉ groups"}, {"frequency_cm-1": 456, "symmetry": "Ag", "relative_intensity": null, "raman_active": true, "kinetic_energy": "P 56%, O 44%", "motion": "bends P₃O₉ groups"}, {"frequency_cm-1": 463, "symmetry": "Au", "relative_intensity": 1, "raman_active": false, "kinetic_energy": "P 56%, O 44%", "motion": "bends P₃O₉ groups"}, {"frequency_cm-1": 501, "symmetry": "Ag", "relative_intensity": null, "raman_active": true, "kinetic_energy": "O 72%, P 28%", "motion": "bends P₃O₉ groups"}, {"frequency_cm-1": 502, "symmetry": "Au", "relative_intensity": 26, "raman_active": false, "kinetic_energy": "O 68%, P 31%", "motion": "bends P₃O₉ groups"}, {"frequency_cm-1": 509, "symmetry": "Ag", "relative_intensity": null, "raman_active": true, "kinetic_energy": "O 75%, P 24%", "motion": "bends P₃O₉ groups"}, {"frequency_cm-1": 510, "symmetry": "Au", "relative_intensity": 24, "raman_active": false, "kinetic_energy": "O 70%, P 29%", "motion": "bends P₃O₉ groups"}, {"frequency_cm-1": 512, "symmetry": "Au", "relative_intensity": 11, "raman_active": false, "kinetic_energy": "O 79%, P 21%", "motion": "bends P₃O₉ groups"}, {"frequency_cm-1": 520, "symmetry": "Ag", "relative_intensity": null, "raman_active": true, "kinetic_energy": "O 74%, P 25%", "motion": "bends P₃O₉ groups"}, {"frequency_cm-1": 524, "symmetry": "Au", "relative_intensity": 3, "raman_active": false, "kinetic_energy": "O 83%, P 17%", "motion": "bends P₃O₉ groups"}, {"frequency_cm-1": 529, "symmetry": "Ag", "relative_intensity": null, "raman_active": true, "kinetic_energy": "O 82%, P 18%", "motion": "bends P₃O₉ groups"}, {"frequency_cm-1": 532, "symmetry": "Au", "relative_intensity": 2, "raman_active": false, "kinetic_energy": "O 87%", "motion": "bends P₃O₉ groups"}, {"frequency_cm-1": 535, "symmetry": "Ag", "relative_intensity": null, "raman_active": true, "kinetic_energy": "O 86%", "motion": "bends P₃O₉ groups"}, {"frequency_cm-1": 629, "symmetry": "Au", "relative_intensity": 2, "raman_active": false, "kinetic_energy": "O 62%, P 38%", "motion": "bends P₃O₉ groups"}, {"frequency_cm-1": 632, "symmetry": "Ag", "relative_intensity": null, "raman_active": true, "kinetic_energy": "O 60%, P 40%", "motion": "bends P₃O₉ groups"}, {"frequency_cm-1": 674, "symmetry": "Ag", "relative_intensity": null, "raman_active": true, "kinetic_energy": "O 85%, P 15%", "motion": "stretches P–O symmetrically"}, {"frequency_cm-1": 678, "symmetry": "Au", "relative_intensity": 9, "raman_active": false, "kinetic_energy": "O 83%, P 17%", "motion": "stretches P–O symmetrically"}, {"frequency_cm-1": 726, "symmetry": "Au", "relative_intensity": 34, "raman_active": false, "kinetic_energy": "P 54%, O 46%", "motion": "stretches P–O"}, {"frequency_cm-1": 750, "symmetry": "Au", "relative_intensity": 36, "raman_active": false, "kinetic_energy": "P 55%, O 45%", "motion": "stretches P–O"}, {"frequency_cm-1": 763, "symmetry": "Ag", "relative_intensity": null, "raman_active": true, "kinetic_energy": "O 51%, P 49%", "motion": "stretches P–O"}, {"frequency_cm-1": 770, "symmetry": "Ag", "relative_intensity": null, "raman_active": true, "kinetic_energy": "P 53%, O 46%", "motion": "stretches P–O"}, {"frequency_cm-1": 802, "symmetry": "Au", "relative_intensity": 2, "raman_active": false, "kinetic_energy": "O 90%", "motion": "stretches P–O antisymmetrically"}, {"frequency_cm-1": 804, "symmetry": "Ag", "relative_intensity": null, "raman_active": true, "kinetic_energy": "O 88%", "motion": "stretches P–O antisymmetrically"}, {"frequency_cm-1": 927, "symmetry": "Au", "relative_intensity": 85, "raman_active": false, "kinetic_energy": "O 85%", "motion": "stretches P–O"}, {"frequency_cm-1": 930, "symmetry": "Ag", "relative_intensity": null, "raman_active": true, "kinetic_energy": "O 82%, P 18%", "motion": "stretches P–O"}, {"frequency_cm-1": 944, "symmetry": "Au", "relative_intensity": 84, "raman_active": false, "kinetic_energy": "O 86%", "motion": "stretches P–O"}, {"frequency_cm-1": 960, "symmetry": "Ag", "relative_intensity": null, "raman_active": true, "kinetic_energy": "O 79%, P 20%", "motion": "stretches P–O"}, {"frequency_cm-1": 1099, "symmetry": "Au", "relative_intensity": 31, "raman_active": false, "kinetic_energy": "O 77%, P 23%", "motion": "stretches P–O symmetrically"}, {"frequency_cm-1": 1100, "symmetry": "Ag", "relative_intensity": null, "raman_active": true, "kinetic_energy": "O 78%, P 22%", "motion": "stretches P–O symmetrically"}, {"frequency_cm-1": 1101, "symmetry": "Ag", "relative_intensity": null, "raman_active": true, "kinetic_energy": "O 76%, P 24%", "motion": "stretches P–O symmetrically"}, {"frequency_cm-1": 1116, "symmetry": "Au", "relative_intensity": 34, "raman_active": false, "kinetic_energy": "O 74%, P 26%", "motion": "stretches P–O symmetrically"}, {"frequency_cm-1": 1158, "symmetry": "Au", "relative_intensity": 23, "raman_active": false, "kinetic_energy": "O 69%, P 31%", "motion": "stretches P–O symmetrically"}, {"frequency_cm-1": 1161, "symmetry": "Ag", "relative_intensity": null, "raman_active": true, "kinetic_energy": "O 69%, P 30%", "motion": "stretches P–O symmetrically"}, {"frequency_cm-1": 1278, "symmetry": "Ag", "relative_intensity": null, "raman_active": true, "kinetic_energy": "O 54%, P 46%", "motion": "stretches P–O antisymmetrically"}, {"frequency_cm-1": 1280, "symmetry": "Au", "relative_intensity": 20, "raman_active": false, "kinetic_energy": "O 54%, P 46%", "motion": "stretches P–O antisymmetrically"}, {"frequency_cm-1": 1283, "symmetry": "Au", "relative_intensity": 12, "raman_active": false, "kinetic_energy": "O 54%, P 46%", "motion": "stretches P–O antisymmetrically"}, {"frequency_cm-1": 1290, "symmetry": "Ag", "relative_intensity": null, "raman_active": true, "kinetic_energy": "O 54%, P 46%", "motion": "stretches P–O antisymmetrically"}, {"frequency_cm-1": 1297, "symmetry": "Au", "relative_intensity": 100, "raman_active": false, "kinetic_energy": "O 53%, P 47%", "motion": "stretches P–O antisymmetrically"}, {"frequency_cm-1": 1310, "symmetry": "Ag", "relative_intensity": null, "raman_active": true, "kinetic_energy": "O 54%, P 46%", "motion": "stretches P–O antisymmetrically"}]}, "ground_state": {"method": "r²SCAN", "program": "dft", "energy_above_hull_meV_per_atom": 1, "magnetic_order": "none"}, "notes_on_the_results": {"notes": ["The second strongest line, at 927 cm⁻¹, is 85% as strong as the strongest, so a small error could make them change places.", "The Born charges, as means over directions and each element's atoms, are 1.22 for K, 1.14 for Na, 3.06 for P and −1.41 for O. A line's dipole needn't follow from the mean Born charges, since their principal values run from −2.68 to −0.87 for O."]}, "run_times": {"this_property": ["r²SCAN DFPT Γ-point phonons, permittivity and Born charges with their ground state (30 atoms, 24 k-points, further k-points of its own for the field's response): 87 s on 16 vCPUs (AMD EPYC)."]}}